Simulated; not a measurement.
{"formula": "Ti2TaCo", "space_group": "P4/mmm", "property": "electric field gradients and quadrupole couplings", "method": {"name": "r²SCAN", "program": "dft", "known_error": "In our tests on 74 crystals, none a known magnet or with a U, 83 quadrupole couplings lay typically 10% from the measured ones, but small ones can be far off, and in four salts with nearly degenerate d orbitals Fe's Mössbauer splittings were mostly 1.6 to 3 times too large."}, "notes": ["The gradients are for atoms at rest. Vzz is the tensor's principal value of largest size. A coupling is the size of eQVzz/h, for the isotope's tabulated quadrupole moment Q (Stone, IAEA, INDC(NDS)-0833, 2021).", "Spin–orbit coupling is left out, which can move the gradients at and beside Ta. In our tests it moved some heavy elements' by next to nothing, and Bi's in Bi₂Se₃ by over half.", "The gradients are those of the magnetic state, whose order, uneven filling of the orbitals or slight distortion can give a site a gradient or an asymmetry that the structure's symmetry forbids. Where it makes a site's atoms differ, the largest is given. An NQR line leaves out the hyperfine field of that order, which would split it.", "The remaining notes are on the crystal's structure and ground state.", "r²SCAN puts the magnetic metals Cr, Fe and Co too low in energy beside many of their compounds, so one that has been made can seem unstable, most of all where that element is among its competing phases.", "r²SCAN can give a metal moments that are too large, or that the real one lacks, and can choose the wrong order."], "caution": "Some of these results are doubtful; see the notes after them.", "structure": {"cell": {"a": 2.979, "c": 6.966}, "sites": [["Ti", "2g", 0, 0, 0.2838], ["Ta", "1c", 0.5, 0.5, 0], ["Co", "1d", 0.5, 0.5, 0.5]], "relaxed_in": "r²SCAN", "starting_structure": "a calculated one from the Alexandria database"}, "values": {"sites": {"Ti": {"Vzz_1e21_V_per_m2": 0.31, "asymmetry": 0.0, "isotope": "49Ti", "quadrupole_coupling_size_MHz": 1.86, "highest_NQR_line_MHz": 0.398}, "Ta": {"Vzz_1e21_V_per_m2": 0.97, "asymmetry": 0.0, "isotope": "181Ta", "quadrupole_coupling_size_MHz": 74.1, "highest_NQR_line_MHz": 15.9}, "Co": {"Vzz_1e21_V_per_m2": -0.8, "asymmetry": 0.0, "Vzz_axis": "along c", "isotope": "59Co", "quadrupole_coupling_size_MHz": 8.12, "highest_NQR_line_MHz": 1.74}}}, "ground_state": {"method": "r²SCAN", "program": "dft", "energy_above_hull_meV_per_atom": 41, "magnetic_order": "ferromagnetic", "kind_of_order_is_decided_in_this_method": false}, "notes_on_the_results": {"notes": ["By Löwdin's projections, Co's d orbitals hold 7.82 electrons, and dxy + dx²−y² − (dxz + dyz)/2 − dz² is 0.00, with z along the axis of Vzz. These counts move charge from anions to cations, so they compare only between sites with like neighbours, and to about 0.03 electron. A positive imbalance makes Vzz more positive, but uneven p orbitals, which aren't counted, often outweigh it.", "At Ti and Ta, a coarser mesh of k-points may change the gradient by up to a quarter, or by 0.04 × 10²¹ V/m² where it is small.", "The remaining notes are on the crystal's structure and ground state.", "The magnetic order is undecided, since the lowest states are too close to rank with confidence."]}, "run_times": {"this_property": ["r²SCAN single point with electric field gradients, 2 runs (4 atoms, spin-polarised): 52 s (6,272 k-points) and 99 s (15,884 k-points) on 16 vCPUs (AMD EPYC).", "r²SCAN single point (4 atoms, 3,872 k-points, spin-polarised): 1.8 min on 4 vCPUs (AMD EPYC).", "Together these used 48 vCPU-minutes."]}}